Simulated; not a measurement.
{"series": "A free film of polar orthorhombic (Pmn2₁) HfO2 with (110) faces, at its crystal's own lattice, bare", "what_changes": "the thickness", "about": "These values are gathered from the members' own records, and the series may have further members that aren't given here. A pair of members is compared in the methods that have both. The methods disagree on it if two put it in opposite orders, each by more than any stated margin, and it's otherwise too close to tell if one is within that margin. Signs are counted likewise. A percentage is null where the mean size is within the margin. Agreement between methods doesn't show that they're right.", "quantities": [{"quantity": "the mean surface energy of its two faces, in J/m²", "methods_and_checks": ["Single points, in VASP unless another code is named, on r²SCAN+rVV10 structures that the learned potential PET-MAD searched, at 0 K with static nuclei. One-shot HSE06 is HSE06's energy and levels on r²SCAN+rVV10's orbitals, without self-consistency. r²SCAN+rVV10's bare surface energies, as means over Wulff shapes, against 17 measured on oxides, nearly all by calorimetry on powders: 28% off on average (our mark is 25%), and 7 are too large in size; the changes between them are 79% off (mark 50%), and 37 of 49 go the right way. This missed our marks. The measurements disagree too: monoclinic ZrO2 has 3.45 J/m² by its heat of solution (Radha et al., 2009), and 1.93 by that of adsorbing water (Drazin and Castro, 2015). r²SCAN+rVV10's shifts of the outer atoms, against 18 from diffraction on TiO2, Al2O3, MgO and ZnO: 64% off on average (our mark is 40%), and 12 are too large in size; 16 of 18 have the right sign. This missed our marks. A search with twice the effort, from another seed, found a lower form, by over 0.02 J/m², in 0 of 40 bare films that keep their phase. The largest gain was 0.00 J/m², or 0% of their mean surface energy. The records give the forms so found, but a film with no such start may have missed as much."], "members": [{"member": "2 layers", "note": "Its polar shift is only rough, and can be off by up to 40% of the crystal's. It's taken from its middle cations' bonded anions alone, as the film is too thin or too rearranged for their whole cages.", "r²SCAN+rVV10": 1.618, "r²SCAN": 1.385, "PBEsol": 1.31, "LDA": 1.552, "one-shot HSE06": 1.267, "HSE06": 1.264}, {"member": "3 layers", "r²SCAN+rVV10": 1.655, "r²SCAN": 1.414, "PBEsol": 1.337, "LDA": 1.578, "one-shot HSE06": 1.295, "HSE06": 1.292}, {"member": "4 layers", "r²SCAN+rVV10": 1.658, "r²SCAN": 1.414, "PBEsol": 1.337, "LDA": 1.58, "one-shot HSE06": 1.293, "HSE06": 1.29}, {"member": "5 layers", "r²SCAN+rVV10": 1.659, "r²SCAN": 1.413, "PBEsol": 1.336, "LDA": 1.579, "one-shot HSE06": 1.291}, {"member": "8 layers", "r²SCAN+rVV10": 1.659, "r²SCAN": 1.412, "PBEsol": 1.335, "LDA": 1.576, "one-shot HSE06": 1.288}], "agreement": {"margin": 0.02, "all methods": {"on_each_member's_sign": {"agree": 5, "disagree": 0}, "on_each_pair's_order": {"agree": 4, "disagree": 0, "too_close_to_tell": 6}}, "r²SCAN against r²SCAN+rVV10": {"on_each_member's_sign": {"agree": 5, "disagree": 0}, "on_each_pair's_order": {"agree": 4, "disagree": 0, "too_close_to_tell": 6}, "mean_difference": -0.242, "mean_absolute_difference_as_percent_of_the_mean_size": 14.7, "mean_absolute_difference_in_changes_between_members_as_percent_of_their_mean_size": null}, "PBEsol against r²SCAN+rVV10": {"on_each_member's_sign": {"agree": 5, "disagree": 0}, "on_each_pair's_order": {"agree": 4, "disagree": 0, "too_close_to_tell": 6}, "mean_difference": -0.319, "mean_absolute_difference_as_percent_of_the_mean_size": 19.3, "mean_absolute_difference_in_changes_between_members_as_percent_of_their_mean_size": null}, "LDA against r²SCAN+rVV10": {"on_each_member's_sign": {"agree": 5, "disagree": 0}, "on_each_pair's_order": {"agree": 4, "disagree": 0, "too_close_to_tell": 6}, "mean_difference": -0.0768, "mean_absolute_difference_as_percent_of_the_mean_size": 4.7, "mean_absolute_difference_in_changes_between_members_as_percent_of_their_mean_size": null}, "one-shot HSE06 against r²SCAN+rVV10": {"on_each_member's_sign": {"agree": 5, "disagree": 0}, "on_each_pair's_order": {"agree": 4, "disagree": 0, "too_close_to_tell": 6}, "mean_difference": -0.363, "mean_absolute_difference_as_percent_of_the_mean_size": 22.0, "mean_absolute_difference_in_changes_between_members_as_percent_of_their_mean_size": null}, "HSE06 against r²SCAN+rVV10": {"on_each_member's_sign": {"agree": 3, "disagree": 0}, "on_each_pair's_order": {"agree": 2, "disagree": 0, "too_close_to_tell": 1}, "mean_difference": -0.362, "mean_absolute_difference_as_percent_of_the_mean_size": 22.0, "mean_absolute_difference_in_changes_between_members_as_percent_of_their_mean_size": 35.0}}}, {"quantity": "the film's energy over the compound's usual crystal, in meV per cation", "methods_and_checks": ["Single points, in VASP unless another code is named, on r²SCAN+rVV10 structures that the learned potential PET-MAD searched, at 0 K with static nuclei. One-shot HSE06 is HSE06's energy and levels on r²SCAN+rVV10's orbitals, without self-consistency. r²SCAN+rVV10's bare surface energies, as means over Wulff shapes, against 17 measured on oxides, nearly all by calorimetry on powders: 28% off on average (our mark is 25%), and 7 are too large in size; the changes between them are 79% off (mark 50%), and 37 of 49 go the right way. This missed our marks. The measurements disagree too: monoclinic ZrO2 has 3.45 J/m² by its heat of solution (Radha et al., 2009), and 1.93 by that of adsorbing water (Drazin and Castro, 2015). r²SCAN+rVV10's shifts of the outer atoms, against 18 from diffraction on TiO2, Al2O3, MgO and ZnO: 64% off on average (our mark is 40%), and 12 are too large in size; 16 of 18 have the right sign. This missed our marks. A search with twice the effort, from another seed, found a lower form, by over 0.02 J/m², in 0 of 40 bare films that keep their phase. The largest gain was 0.00 J/m², or 0% of their mean surface energy. The records give the forms so found, but a film with no such start may have missed as much."], "members": [{"member": "2 layers", "note": "Its polar shift is only rough, and can be off by up to 40% of the crystal's. It's taken from its middle cations' bonded anions alone, as the film is too thin or too rearranged for their whole cages.", "r²SCAN+rVV10": 1287.5, "r²SCAN": 1133.4, "PBEsol": 1068.6, "LDA": 1230.5, "one-shot HSE06": 1058.3, "HSE06": 1055.3}, {"member": "3 layers", "r²SCAN+rVV10": 912.8, "r²SCAN": 811.1, "PBEsol": 763.8, "LDA": 866.5, "one-shot HSE06": 764.8, "HSE06": 762.6}, {"member": "4 layers", "r²SCAN+rVV10": 713.5, "r²SCAN": 639.5, "PBEsol": 601.9, "LDA": 676.0, "one-shot HSE06": 606.8, "HSE06": 605.1}, {"member": "5 layers", "r²SCAN+rVV10": 593.0, "r²SCAN": 536.4, "PBEsol": 504.2, "LDA": 560.7, "one-shot HSE06": 512.1}, {"member": "8 layers", "r²SCAN+rVV10": 411.7, "r²SCAN": 381.9, "PBEsol": 358.0, "LDA": 387.7, "one-shot HSE06": 370.5}], "agreement": {"margin": 3.0, "all methods": {"on_each_member's_sign": {"agree": 5, "disagree": 0}, "on_each_pair's_order": {"agree": 10, "disagree": 0}}, "r²SCAN against r²SCAN+rVV10": {"on_each_member's_sign": {"agree": 5, "disagree": 0}, "on_each_pair's_order": {"agree": 10, "disagree": 0}, "mean_difference": -83.2, "mean_absolute_difference_as_percent_of_the_mean_size": 10.6, "mean_absolute_difference_in_changes_between_members_as_percent_of_their_mean_size": 14.2}, "PBEsol against r²SCAN+rVV10": {"on_each_member's_sign": {"agree": 5, "disagree": 0}, "on_each_pair's_order": {"agree": 10, "disagree": 0}, "mean_difference": -124.0, "mean_absolute_difference_as_percent_of_the_mean_size": 15.9, "mean_absolute_difference_in_changes_between_members_as_percent_of_their_mean_size": 18.9}, "LDA against r²SCAN+rVV10": {"on_each_member's_sign": {"agree": 5, "disagree": 0}, "on_each_pair's_order": {"agree": 10, "disagree": 0}, "mean_difference": -39.4, "mean_absolute_difference_as_percent_of_the_mean_size": 5.0, "mean_absolute_difference_in_changes_between_members_as_percent_of_their_mean_size": 3.9}, "one-shot HSE06 against r²SCAN+rVV10": {"on_each_member's_sign": {"agree": 5, "disagree": 0}, "on_each_pair's_order": {"agree": 10, "disagree": 0}, "mean_difference": -121.0, "mean_absolute_difference_as_percent_of_the_mean_size": 15.5, "mean_absolute_difference_in_changes_between_members_as_percent_of_their_mean_size": 21.4}, "HSE06 against r²SCAN+rVV10": {"on_each_member's_sign": {"agree": 3, "disagree": 0}, "on_each_pair's_order": {"agree": 3, "disagree": 0}, "mean_difference": -164.0, "mean_absolute_difference_as_percent_of_the_mean_size": 16.8, "mean_absolute_difference_in_changes_between_members_as_percent_of_their_mean_size": 21.6}}}, {"quantity": "the film's gap, in eV", "methods_and_checks": ["Single points, in VASP unless another code is named, on r²SCAN+rVV10 structures that the learned potential PET-MAD searched, at 0 K with static nuclei. One-shot HSE06 is HSE06's energy and levels on r²SCAN+rVV10's orbitals, without self-consistency. The crystals' ionisation energies in HSE06, one-shot or self-consistent, against 9 from photoemission on oxides and GaN: 7% off on average (our mark is 10%), and 3 are too large in size; the changes between them are 71% off (mark 50%), and 24 of 27 go the right way. This missed our marks. A search with twice the effort, from another seed, found a lower form, by over 0.02 J/m², in 0 of 40 bare films that keep their phase. The largest gain was 0.00 J/m², or 0% of their mean surface energy. The records give the forms so found, but a film with no such start may have missed as much. One-shot gaps are wider than self-consistent ones by 10% in TiO2, 32% in CeO2, and within 5% of them in our other compounds that had both."], "members": [{"member": "2 layers", "note": "Its polar shift is only rough, and can be off by up to 40% of the crystal's. It's taken from its middle cations' bonded anions alone, as the film is too thin or too rearranged for their whole cages.", "r²SCAN+rVV10": 4.33, "one-shot HSE06": 5.54, "HSE06": 5.4}, {"member": "3 layers", "r²SCAN+rVV10": 4.1, "one-shot HSE06": 5.3, "HSE06": 5.18}, {"member": "4 layers", "r²SCAN+rVV10": 4.07, "one-shot HSE06": 5.29, "HSE06": 5.19}, {"member": "5 layers", "r²SCAN+rVV10": 4.04, "one-shot HSE06": 5.27}, {"member": "8 layers", "r²SCAN+rVV10": 3.97, "one-shot HSE06": 5.2}], "agreement": {"margin": 0.05, "all methods": {"on_each_member's_sign": {"agree": 5, "disagree": 0}, "on_each_pair's_order": {"agree": 7, "disagree": 0, "too_close_to_tell": 3}}, "one-shot HSE06 against r²SCAN+rVV10": {"on_each_member's_sign": {"agree": 5, "disagree": 0}, "on_each_pair's_order": {"agree": 7, "disagree": 0, "too_close_to_tell": 3}, "mean_difference": 1.22, "mean_absolute_difference_as_percent_of_the_mean_size": 29.7, "mean_absolute_difference_in_changes_between_members_as_percent_of_their_mean_size": 10.3}, "HSE06 against r²SCAN+rVV10": {"on_each_member's_sign": {"agree": 3, "disagree": 0}, "on_each_pair's_order": {"agree": 2, "disagree": 0, "too_close_to_tell": 1}, "mean_difference": 1.09, "mean_absolute_difference_as_percent_of_the_mean_size": 26.2, "mean_absolute_difference_in_changes_between_members_as_percent_of_their_mean_size": 19.2}}}, {"quantity": "the crystal's ionisation energy through the film's faces, as their mean, in eV", "methods_and_checks": ["Single points, in VASP unless another code is named, on r²SCAN+rVV10 structures that the learned potential PET-MAD searched, at 0 K with static nuclei. One-shot HSE06 is HSE06's energy and levels on r²SCAN+rVV10's orbitals, without self-consistency. The crystals' ionisation energies in HSE06, one-shot or self-consistent, against 9 from photoemission on oxides and GaN: 7% off on average (our mark is 10%), and 3 are too large in size; the changes between them are 71% off (mark 50%), and 24 of 27 go the right way. This missed our marks. A search with twice the effort, from another seed, found a lower form, by over 0.02 J/m², in 0 of 40 bare films that keep their phase. The largest gain was 0.00 J/m², or 0% of their mean surface energy. The records give the forms so found, but a film with no such start may have missed as much. One-shot gaps are wider than self-consistent ones by 10% in TiO2, 32% in CeO2, and within 5% of them in our other compounds that had both."], "members": [{"member": "2 layers", "note": "Its polar shift is only rough, and can be off by up to 40% of the crystal's. It's taken from its middle cations' bonded anions alone, as the film is too thin or too rearranged for their whole cages.", "r²SCAN+rVV10": 7.21, "one-shot HSE06": 7.97, "HSE06": 7.93}, {"member": "3 layers", "r²SCAN+rVV10": 7.15, "one-shot HSE06": 7.9, "HSE06": 7.85}, {"member": "4 layers", "r²SCAN+rVV10": 7.17, "one-shot HSE06": 7.93, "HSE06": 7.87}, {"member": "5 layers", "r²SCAN+rVV10": 7.18, "one-shot HSE06": 7.94}, {"member": "8 layers", "r²SCAN+rVV10": 7.18, "one-shot HSE06": 7.93}], "agreement": {"margin": 0.05, "all methods": {"on_each_member's_sign": {"agree": 5, "disagree": 0}, "on_each_pair's_order": {"agree": 1, "disagree": 0, "too_close_to_tell": 9}}, "one-shot HSE06 against r²SCAN+rVV10": {"on_each_member's_sign": {"agree": 5, "disagree": 0}, "on_each_pair's_order": {"agree": 1, "disagree": 0, "too_close_to_tell": 9}, "mean_difference": 0.756, "mean_absolute_difference_as_percent_of_the_mean_size": 10.5, "mean_absolute_difference_in_changes_between_members_as_percent_of_their_mean_size": null}, "HSE06 against r²SCAN+rVV10": {"on_each_member's_sign": {"agree": 3, "disagree": 0}, "on_each_pair's_order": {"agree": 1, "disagree": 0, "too_close_to_tell": 2}, "mean_difference": 0.707, "mean_absolute_difference_as_percent_of_the_mean_size": 9.8, "mean_absolute_difference_in_changes_between_members_as_percent_of_their_mean_size": null}}}, {"quantity": "the mean surface stress, in N/m", "methods_and_checks": ["Single points, in VASP unless another code is named, on r²SCAN+rVV10 structures that the learned potential PET-MAD searched, at 0 K with static nuclei. One-shot HSE06 is HSE06's energy and levels on r²SCAN+rVV10's orbitals, without self-consistency. It hasn't been checked against measurements. A search with twice the effort, from another seed, found a lower form, by over 0.02 J/m², in 0 of 40 bare films that keep their phase. The largest gain was 0.00 J/m², or 0% of their mean surface energy. The records give the forms so found, but a film with no such start may have missed as much."], "members": [{"member": "2 layers", "note": "Its polar shift is only rough, and can be off by up to 40% of the crystal's. It's taken from its middle cations' bonded anions alone, as the film is too thin or too rearranged for their whole cages.", "r²SCAN+rVV10": 4.7}, {"member": "3 layers", "r²SCAN+rVV10": 4.68}, {"member": "4 layers", "r²SCAN+rVV10": 4.78}, {"member": "5 layers", "r²SCAN+rVV10": 4.77}, {"member": "8 layers", "r²SCAN+rVV10": 4.71}]}, {"quantity": "the polar shift in the film's middle, as a percentage of the crystal's", "methods_and_checks": ["Single points, in VASP unless another code is named, on r²SCAN+rVV10 structures that the learned potential PET-MAD searched, at 0 K with static nuclei. One-shot HSE06 is HSE06's energy and levels on r²SCAN+rVV10's orbitals, without self-consistency. It hasn't been checked against measurements. A search with twice the effort, from another seed, found a lower form, by over 0.02 J/m², in 0 of 40 bare films that keep their phase. The largest gain was 0.00 J/m², or 0% of their mean surface energy. The records give the forms so found, but a film with no such start may have missed as much."], "members": [{"member": "2 layers", "note": "Its polar shift is only rough, and can be off by up to 40% of the crystal's. It's taken from its middle cations' bonded anions alone, as the film is too thin or too rearranged for their whole cages."}, {"member": "3 layers", "r²SCAN+rVV10": 106.0}, {"member": "4 layers", "r²SCAN+rVV10": 103.0}, {"member": "5 layers"}, {"member": "8 layers", "r²SCAN+rVV10": 100.0}]}]}